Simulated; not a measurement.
{"formula": "Hf2Rh3Al", "space_group": "P-3m1", "property": "electric field gradients and quadrupole couplings", "method": {"name": "r²SCAN", "program": "dft", "known_error": "In our tests on 74 crystals, 83 quadrupole couplings of various elements lay typically 10% from the measured ones, and within 25% four times in five, though small ones can be far off."}, "notes": ["The gradients are for atoms at rest. Vzz is the tensor's principal value of largest size. A coupling is the size of eQVzz/h, for the isotope's tabulated quadrupole moment Q (Stone, IAEA, INDC(NDS)-0833, 2021). A site's number counts its element's sites in the structure's order.", "Spin–orbit coupling is left out, which can move the gradients at and beside Hf. In our tests it moved some heavy elements' by next to nothing, and Bi's in Bi₂Se₃ by over half."], "structure": {"cell": {"a": 4.454, "c": 11.192}, "sites": [["Hf", "1a", 0, 0, 0], ["Hf", "1b", 0, 0, 0.5], ["Hf", "2d", "1/3", "2/3", 0.1767], ["Rh", "2c", 0, 0, 0.2593], ["Rh", "2d", "1/3", "2/3", 0.4207], ["Rh", "2d", "1/3", "2/3", 0.8919], ["Al", "2d", "1/3", "2/3", 0.6601]], "relaxed_in": "r²SCAN", "starting_structure": "a calculated one from the Alexandria database"}, "values": {"sites": {"Hf1": {"Vzz_1e21_V_per_m2": -5.26, "asymmetry": 0.0, "isotope": "177Hf", "quadrupole_coupling_size_MHz": 429, "highest_NQR_line_MHz": 91.9}, "Hf2": {"Vzz_1e21_V_per_m2": 4.5, "asymmetry": 0.0, "isotope": "177Hf", "quadrupole_coupling_size_MHz": 367, "highest_NQR_line_MHz": 78.7}, "Hf3": {"Vzz_1e21_V_per_m2": 9.71, "asymmetry": 0.0, "isotope": "177Hf", "quadrupole_coupling_size_MHz": 792, "highest_NQR_line_MHz": 170}, "Rh1": {"Vzz_1e21_V_per_m2": 0.82, "asymmetry": 0.0}, "Rh2": {"Vzz_1e21_V_per_m2": 0.47, "asymmetry": 0.0}, "Rh3": {"Vzz_1e21_V_per_m2": -2.4, "asymmetry": 0.0}, "Al": {"Vzz_1e21_V_per_m2": -0.58, "asymmetry": 0.0, "Vzz_axis": "along c (towards a neighbouring Rh)", "isotope": "27Al", "quadrupole_coupling_size_MHz": 2.04, "highest_NQR_line_MHz": 0.612}}}, "ground_state": {"method": "r²SCAN", "program": "dft", "energy_above_hull_meV_per_atom": 52, "magnetic_order": "none"}, "notes_on_the_results": {"notes": ["By Löwdin's projections, Al's p orbital along the axis of Vzz holds 0.81 electrons, and the two across it 0.81 each on average. These counts move charge from anions to cations, so they compare only between sites with like neighbours, and to about 0.03 electron. In our tests an imbalance of under 0.2 electron followed the gradient poorly.", "At Hf1, Hf2, Hf3, Rh1, Rh2 and Rh3, a coarser mesh of k-points may change the gradient by up to a quarter, or by 0.04 × 10²¹ V/m² where it is small."]}, "run_times": {"this_property": ["r²SCAN single point with electric field gradients (12 atoms, 1,125 k-points): 20 s on 16 vCPUs (Intel Xeon).", "r²SCAN single point with electric field gradients (12 atoms, 605 k-points): 58 s on 4 vCPUs (Intel Xeon).", "r²SCAN single point (12 atoms, 605 k-points): 76 s on 4 vCPUs (Intel Xeon).", "Together these used 14 vCPU-minutes."]}}